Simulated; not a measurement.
{"formula": "HfPtZn2", "space_group": "Cmcm", "property": "electric field gradients and quadrupole couplings", "method": {"name": "r²SCAN", "program": "dft", "known_error": "These runs use's own PAW data, which differ from the ground state's."}, "notes": ["The gradients are for atoms at rest. Vzz is the tensor's principal value of largest size. A coupling is the size of eQVzz/h, for the isotope's tabulated quadrupole moment Q (Stone, IAEA, INDC(NDS)-0833, 2021).", "Spin–orbit coupling is left out, which can move the gradients at and beside Hf and Pt. In our tests it moved some heavy elements' by next to nothing, and Bi's in Bi₂Se₃ by over half.", "We haven't compared a gradient at Pt with measurement, so the known error doesn't cover it."], "caution": "Some of these results are doubtful; see the notes after them.", "values": {"sites": {"Hf": {"Vzz_1e21_V_per_m2": 20.2, "asymmetry": 0.64, "isotope": "177Hf", "quadrupole_coupling_size_MHz": 1643, "highest_NQR_line_MHz": 337}, "Pt": {"Vzz_1e21_V_per_m2": -10.7, "asymmetry": 0.61, "Vzz_axis": "along a"}, "Zn": {"Vzz_1e21_V_per_m2": 3.1, "asymmetry": 0.72, "isotope": "67Zn", "quadrupole_coupling_size_MHz": 9.15, "highest_NQR_line_MHz": 2.53}}}, "structure": {"cell": {"a": 4.234, "b": 9.309, "c": 6.632}, "sites": [["Hf", "4c", 0, 0.0826, 0.25], ["Pt", "4c", 0, 0.7876, 0.25], ["Zn", "8f", 0, 0.3751, 0.0568]], "relaxed_in": "r²SCAN", "starting_structure": "a guess, made by putting other elements into a known structure and scaling its cell"}, "ground_state": {"method": "r²SCAN", "program": "dft", "energy_above_hull_meV_per_atom": 106, "magnetic_order": "none"}, "notes_on_the_results": {"notes": ["By Löwdin's projections in the DFT code, Pt's d orbitals hold 9.13 electrons, and dxy + dx²−y² − (dxz + dyz)/2 − dz² is −0.01, with z along the axis of Vzz. These counts move charge from anions to cations, so they compare only between sites with like neighbours, and to about 0.03 electron. A positive imbalance makes Vzz more positive, but uneven p orbitals, which aren't counted, often outweigh it.", "The gradient at Pt is what is left of large parts that cancel.", "At Hf and Zn, a coarser mesh of k-points may change the gradient by up to a quarter, or by 0.04 × 10²¹ V/m² where it is small.", "The remaining notes are on the crystal's structure and ground state.", "Another structure of this formula, one from OQMD in space group Cmcm too but with its atoms arranged differently, lies 87 meV per atom below the crystal."]}, "run_times": {"this_property": ["r²SCAN single point with electric field gradients (8 atoms, 3,240 k-points): 84 s on 4 vCPUs (Intel Xeon).", "r²SCAN single point with electric field gradients on a coarser k-mesh as a check (8 atoms, 1,350 k-points): 28 s on 4 vCPUs (Intel Xeon).", "r²SCAN single point (8 atoms, 800 k-points): 58 s on 4 vCPUs (Intel Xeon).", "Together these used 11 vCPU-minutes."]}}